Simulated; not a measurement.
{"formula": "YTaIr2Sb2", "space_group": "Pmn2_1", "property": "Bader charges", "method": {"name": "r²SCAN, with Bader's analysis of the density", "program": "our DFT code", "known_error": "In our tests on over 100 crystals, our DFT code's and VASP's mean charges of an element differed by 0.01 e in the median, and by about 0.3 e at most, in perchlorates, where our DFT code's match a calculation with all the electrons."}, "notes": ["Sites are numbered by element in the order of the structure's list, and are given only where an element's atoms differ by 0.05 e or more.", "A Bader charge is not an oxidation state: in a salt it's usually smaller, and in an alloy it also counts how the atoms share the space.", "Our own script averages the atoms' charges, and gives any maximum of the density on a bond between two like atoms of a non-metal or metalloid to those atoms.", "The values leave out spin–orbit coupling.", "The remaining notes are on the crystal's structure and ground state.", "With spin–orbit coupling a gap in r²SCAN is usually too narrow, so it needn't be nearer the real one than the gap without."], "caution": "The crystal's structure or ground state is in some doubt; see the notes after the results.", "structure": {"cell": {"a": 4.49, "b": 9.041, "c": 6.354}, "sites": [["Y", "2a", 0, 0.1239, 0], ["Ta", "2a", 0, 0.6187, 0.0126], ["Ir", "2a", 0, 0.3914, 0.2748], ["Ir", "2a", 0, 0.8486, 0.2312], ["Sb", "2a", 0, 0.1287, 0.4956], ["Sb", "2a", 0, 0.627, 0.5206]], "relaxed_in": "r²SCAN", "starting_structure": "a calculated one from the Open Quantum Materials Database"}, "values": {"mean_charges_e": {"Y": 1.69, "Ta": 1.57, "Ir": -1.6, "Sb": -0.03}, "charges_of_unlike_sites_e": {"Sb1": -0.15, "Sb2": 0.09}, "mean_basin_volumes_Å3": {"Y": 14.9, "Ta": 15.2, "Ir": 24.8, "Sb": 24.6}}, "ground_state": {"method": "r²SCAN", "program": "our DFT code", "energy_above_hull_meV_per_atom": 16, "magnetic_order": "none"}, "notes_on_the_results": {"notes": ["The remaining notes are on the crystal's structure and ground state.", "Without spin–orbit coupling, a narrow gap in r²SCAN of a compound of Sb, Te, Hg or Tl can be too wide as well as too narrow."]}, "run_times": {"this_property": ["Our DFT code, r²SCAN single point with Bader charges (12 atoms, 140 k-points): 54 s on 4 vCPUs (AMD EPYC)."]}}